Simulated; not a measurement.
{"material": "amorphous SiO₂/largely crystalline HfO₂ with an oxide layer of 50% Mo and 50% Y", "family": "dipole layers between amorphous silica and largely crystalline hafnia", "design": {"dopant": "Y", "codopant": "Mo", "share": 50}, "added_cations_1e14_per_cm2": {"Mo": 3.63, "Y": 3.63}, "method": "Learned potentials made this structure. NEP89 quenched the two films, and PET-MAD relaxed them, and then, with every mass set to 25 u, melted the middle of the stack at 5000 K, held it at 3200 K for 4.5 ps, cooled it to 1400 K in 9 ps and then to 100 K, and relaxed it. r²SCAN at 500 eV (PAW, Γ point, dipole correction) then relaxed it for up to 12 steps, towards 0.12 eV/Å. Atoms tagged 0 stayed where the potentials put them, and those tagged 2 moved as one body. The undoped stacks' and crystalline oxides' values were calculated beforehand in the DFT code, with the same PAW files. A threshold shift is the vacuum step of a blank, which is the same stack with a layer of HfO₂, less this stack's.", "check_against_measurements": "This method missed its check: for six elements, differences between mean shifts were 0.32 V off, where 0.25 was allowed and predicting no change gives 0.44. That supports a large change's direction, and not its size. The other quantities are unchecked. No measured shift was compared for Mo. Measured with Y alone, in other stacks: −0.14 V for 0.1 nm of its oxide, and −0.22 V for 0.7 nm (Zheng et al., IEEE Transactions on Electron Devices, 2022).", "limits": "There is no silicon channel, gate metal or fixed charge, and the layer was put at the interface by hand. The potentials have no explicit long-range electrostatics. PET-MAD's energies favour large dipoles more than r²SCAN's do, so it probably exaggerates differences between layers. The slab's free faces can set its gap. The melt's height is fixed by an assumed volume for each oxide, which the added thickness mostly repeats.", "note": "This is one small glass. Its step scatters from glass to glass by 0.6 to 1.2 V, depending on the layer, so only the mean of many is a prediction. A state's shares are as the DFT code divides it among the atoms, and another division would give other shares.", "zero_of_the_shifts": "The blank only adds HfO₂ to HfO₂, which should shift nothing, yet its vacuum step lies 0.26 ± 0.05 V from that of the stack with no layer, for an unknown cause. So the zero of these shifts is unsure by about that much, and those from the blank were mostly more negative than the measured ones. This layer's mean shift is negative from the blank and positive from the stack with no layer, so the calculation doesn't show which way it moves a threshold.", "threshold_shift_of_all_cells_V": {"mean": -0.226, "standard_error": 0.074, "cells": 128, "mean_from_the_stack_with_no_layer": 0.039}, "r2SCAN": {"vacuum_step_hafnia_less_silica_eV": -2.11, "slab_gap_eV": 3.063, "highest_filled_state_shares": {"O": 0.96, "Si": 0.04, "Hf": 0.0, "Y": 0.0, "Mo": 0.0}, "lowest_empty_state_shares": {"O": 0.4, "Si": 0.0, "Hf": 0.01, "Y": 0.02, "Mo": 0.58}, "threshold_shift_V": 1.134, "largest_force_left_eV_per_angstrom": 0.109, "dopants": {"Mo": {"effective_coordination_number": 3.84, "oxygen_bond_angstrom": 1.775, "share_of_its_oxygens_on_Si": 0.06, "share_of_its_oxygens_on_Hf": 0.25}, "Y": {"effective_coordination_number": 4.94, "oxygen_bond_angstrom": 2.243, "share_of_its_oxygens_on_Si": 0.48, "share_of_its_oxygens_on_Hf": 0.14}}, "Si_O_Si_bridges": 42, "oxygens_on_one_Si": 13, "O_O_bonds": 0}, "structure_from_the_learned_potentials": {"cell_angstrom": [10.5, 10.5, 30.0], "elements": "O O O O O O Si O Si Si Si O O O O O Si Si Si O O O O O O Si Si Si O O O Si O O O O Si O O O O Si O O O O Si Si O O Si Si O O Si O O O O O Si Si Si Si O O O Si O O O Si O O Hf O O Hf O Hf O O O Hf O Hf O O O O Hf O Hf Hf Hf Hf O O O O O O Hf O O O Hf O Hf O O O O Hf O O Hf Hf O O O Hf O O Hf O Hf O O O Hf Hf O O O Hf Hf O O O O Hf O O O O O O O Y O Mo O Mo O O Y Y O Mo O O O O O Y O Mo O O", "tags": "10111001101101000101001001100010000101111001000010001111001111100101010121112212222122111221211121121122211112112222121221122112211122122111222111111111111111111111111111", "positions_angstrom": [[8.022, 2.7, 9.761], [5.072, 6.774, 6.473], [5.163, 6.625, 10.036], [7.521, 4.293, 11.666], [1.418, 8.135, 11.863], [7.881, 7.636, 6.136], [1.552, 8.604, 6.478], [6.781, 8.451, 11.002], [4.915, 5.163, 9.343], [4.148, 9.952, 6.311], [5.825, 3.093, 17.45], [4.063, 4.231, 10.326], [2.979, 3.093, 6.38], [2.287, 3.625, 16.504], [3.766, 5.393, 8.203], [9.77, 1.144, 8.568], [4.413, 2.364, 6.612], [7.854, 9.66, 11.236], [8.202, 1.289, 8.972], [6.417, 4.56, 9.08], [1.189, 4.68, 7.962], [5.832, 3.13, 6.304], [0.806, 0.089, 12.245], [2.469, 7.542, 7.343], [9.342, 5.638, 5.415], [1.287, 6.48, 11.566], [4.142, 1.632, 11.735], [9.357, 4.074, 5.862], [6.7, 7.83, 8.328], [0.802, 9.751, 7.342], [1.149, 6.423, 9.942], [0.252, 5.694, 8.823], [4.373, 0.968, 5.764], [9.897, 6.681, 7.823], [2.63, 5.498, 5.88], [7.796, 6.264, 10.313], [3.447, 0.871, 8.765], [7.594, 8.42, 17.006], [0.652, 9.706, 9.802], [3.183, 2.42, 18.868], [10.455, 5.993, 12.282], [7.42, 2.819, 6.584], [1.883, 1.278, 8.582], [1.313, 3.867, 18.864], [0.444, 3.66, 5.774], [4.423, 2.023, 8.2], [1.805, 4.212, 6.505], [0.62, 0.262, 8.581], [9.303, 8.85, 11.444], [3.784, 10.035, 7.904], [9.432, 7.019, 6.283], [6.34, 7.835, 6.75], [5.664, 2.25, 11.662], [9.558, 4.774, 9.579], [6.628, 7.298, 9.862], [2.581, 5.61, 12.074], [8.34, 2.939, 5.176], [7.462, 1.465, 7.517], [5.056, 4.619, 12.685], [3.75, 0.811, 10.376], [1.937, 2.754, 17.774], [7.936, 4.388, 9.922], [3.644, 4.398, 11.87], [3.541, 6.37, 6.928], [8.438, 3.956, 7.26], [7.793, 0.01, 9.851], [2.795, 9.296, 5.606], [6.305, 3.532, 12.501], [5.598, 9.187, 6.186], [6.211, 10.078, 18.885], [0.24, 7.899, 5.739], [0.37, 9.366, 11.34], [7.746, 3.046, 22.806], [0.875, 6.495, 19.02], [2.171, 6.525, 20.707], [8.862, 6.519, 19.275], [7.746, 10.047, 22.807], [3.908, 1.292, 23.304], [10.144, 8.139, 17.186], [1.242, 6.541, 24.399], [7.79, 1.294, 24.764], [10.274, 6.543, 23.005], [10.274, 3.043, 23.007], [7.556, 3.01, 20.708], [2.537, 4.792, 24.775], [1.243, 3.041, 24.399], [1.066, 8.21, 20.909], [6.058, 3.07, 19.133], [8.871, 1.242, 21.139], [7.79, 4.793, 24.762], [6.497, 3.04, 24.393], [3.585, 8.266, 21.155], [9.16, 4.792, 23.291], [2.234, 3.097, 20.729], [4.981, 5.024, 19.398], [7.552, 10.06, 20.681], [0.096, 1.291, 24.819], [1.014, 4.812, 21.052], [8.848, 10.033, 19.102], [5.35, 1.29, 24.824], [6.406, 4.801, 20.874], [4.894, 4.41, 17.452], [1.243, 10.04, 24.399], [0.096, 4.792, 24.821], [2.496, 6.545, 22.817], [7.538, 0.498, 16.087], [10.048, 4.852, 19.501], [8.856, 4.766, 21.173], [4.827, 1.173, 19.397], [10.272, 10.041, 23.008], [6.757, 2.917, 13.902], [3.623, 1.381, 21.154], [5.021, 10.041, 23.012], [6.497, 6.54, 24.392], [2.537, 1.295, 24.776], [5.35, 8.29, 24.824], [4.84, 8.263, 19.464], [9.16, 1.292, 23.291], [1.065, 1.42, 20.709], [2.495, 3.046, 22.816], [7.747, 6.545, 22.806], [7.482, 6.597, 20.713], [3.577, 6.559, 19.209], [2.538, 8.294, 24.773], [3.909, 8.291, 23.302], [8.884, 8.337, 21.103], [10.14, 8.256, 19.339], [5.35, 4.791, 24.824], [7.789, 8.293, 24.761], [9.048, 3.001, 19.271], [2.193, 10.015, 20.699], [10.144, 1.112, 19.284], [0.096, 8.29, 24.821], [5.021, 3.041, 23.012], [6.115, 6.625, 19.144], [6.497, 10.04, 24.393], [9.16, 8.291, 23.291], [3.702, 8.139, 14.188], [6.344, 1.253, 20.808], [6.33, 8.392, 20.879], [5.021, 6.54, 23.01], [3.908, 4.791, 23.303], [2.495, 10.047, 22.817], [3.645, 4.665, 21.002], [9.65, 2.769, 15.243], [0.849, 9.916, 19.189], [8.72, 7.795, 14.375], [9.827, 4.818, 17.182], [0.788, 1.643, 17.719], [2.37, 9.861, 13.451], [3.652, 10.016, 19.3], [10.169, 7.912, 15.396], [2.701, 7.437, 16.63], [6.609, 9.772, 16.941], [7.508, 10.456, 12.546], [0.625, 9.19, 14.708], [8.48, 6.348, 12.559], [1.575, 5.603, 16.989], [2.874, 10.14, 15.746], [8.768, 4.036, 15.886], [4.933, 8.533, 17.397], [5.562, 9.613, 15.367], [8.412, 5.151, 14.584], [4.179, 0.592, 12.984], [3.127, 2.865, 12.164], [6.34, 0.796, 14.023], [5.253, 1.59, 17.305], [3.751, 8.649, 15.878], [7.249, 3.375, 16.739], [0.567, 6.408, 15.177]]}, "structure_after_r2SCAN": {"cell_angstrom": [10.5, 10.5, 30.0], "elements": "O O O O O O Si O Si Si Si O O O O O Si Si Si O O O O O O Si Si Si O O O Si O O O O Si O O O O Si O O O O Si Si O O Si Si O O Si O O O O O Si Si Si Si O O O Si O O O Si O O Hf O O Hf O Hf O O O Hf O Hf O O O O Hf O Hf Hf Hf Hf O O O O O O Hf O O O Hf O Hf O O O O Hf O O Hf Hf O O O Hf O O Hf O Hf O O O Hf Hf O O O Hf Hf O O O O Hf O O O O O O O Y O Mo O Mo O O Y Y O Mo O O O O O Y O Mo O O", "tags": "10111001101101000101001001100010000101111001000010001111001111100101010121112212222122111221211121121122211112112222121221122112211122122111222111111111111111111111111111", "positions_angstrom": [[8.022, 2.699, 9.745], [5.072, 6.774, 6.473], [5.158, 6.602, 10.042], [7.477, 4.254, 11.622], [1.421, 8.137, 11.826], [7.881, 7.636, 6.136], [1.552, 8.604, 6.478], [6.788, 8.415, 10.994], [4.91, 5.146, 9.334], [4.148, 9.952, 6.311], [5.556, 2.687, 17.17], [4.074, 4.215, 10.331], [2.979, 3.093, 6.38], [1.954, 3.154, 16.178], [3.766, 5.393, 8.203], [9.77, 1.144, 8.568], [4.413, 2.364, 6.612], [7.841, 9.642, 11.232], [8.202, 1.289, 8.972], [6.4, 4.536, 9.04], [1.189, 4.68, 7.962], [5.832, 3.13, 6.304], [0.756, 0.073, 12.266], [2.469, 7.542, 7.343], [9.342, 5.638, 5.415], [1.294, 6.484, 11.545], [4.122, 1.599, 11.737], [9.357, 4.074, 5.862], [6.7, 7.83, 8.328], [0.802, 9.751, 7.342], [1.168, 6.418, 9.924], [0.252, 5.694, 8.823], [4.373, 0.968, 5.764], [9.897, 6.681, 7.823], [2.63, 5.498, 5.88], [7.774, 6.228, 10.25], [3.447, 0.871, 8.765], [7.333, 7.868, 16.704], [0.667, 9.716, 9.804], [2.847, 1.92, 18.544], [10.446, 6.022, 12.241], [7.42, 2.819, 6.584], [1.883, 1.278, 8.582], [1.018, 3.418, 18.545], [0.444, 3.66, 5.774], [4.423, 2.023, 8.2], [1.805, 4.212, 6.505], [0.62, 0.262, 8.581], [9.295, 8.851, 11.407], [3.784, 10.035, 7.904], [9.432, 7.019, 6.283], [6.34, 7.835, 6.75], [5.647, 2.204, 11.673], [9.557, 4.772, 9.577], [6.612, 7.283, 9.844], [2.572, 5.584, 12.067], [8.34, 2.939, 5.176], [7.462, 1.465, 7.517], [5.043, 4.557, 12.708], [3.745, 0.786, 10.377], [1.606, 2.288, 17.452], [7.923, 4.377, 9.874], [3.634, 4.369, 11.869], [3.541, 6.37, 6.928], [8.438, 3.956, 7.26], [7.779, 0.022, 9.866], [2.795, 9.296, 5.606], [6.296, 3.484, 12.486], [5.598, 9.187, 6.186], [5.902, 9.605, 18.588], [0.24, 7.899, 5.739], [0.361, 9.358, 11.328], [7.398, 2.563, 22.502], [0.552, 6.028, 18.711], [1.833, 6.041, 20.402], [8.544, 6.061, 18.972], [7.397, 9.564, 22.502], [3.559, 0.809, 22.999], [9.892, 7.86, 16.972], [0.894, 6.058, 24.094], [7.441, 0.811, 24.459], [9.926, 6.06, 22.7], [9.925, 2.56, 22.702], [7.232, 2.54, 20.408], [2.188, 4.309, 24.47], [0.894, 2.558, 24.094], [0.748, 7.731, 20.62], [5.743, 2.619, 18.853], [8.533, 0.762, 20.84], [7.441, 4.311, 24.457], [6.148, 2.558, 24.089], [3.256, 7.793, 20.853], [8.811, 4.309, 22.986], [1.896, 2.622, 20.412], [4.657, 4.544, 19.132], [7.217, 9.59, 20.386], [-0.252, 0.809, 24.515], [0.67, 4.329, 20.736], [8.513, 9.556, 18.81], [5.002, 0.808, 24.52], [6.071, 4.32, 20.609], [4.577, 3.97, 17.181], [0.894, 9.558, 24.095], [-0.253, 4.31, 24.516], [2.148, 6.062, 22.513], [7.477, 0.054, 16.017], [9.713, 4.378, 19.154], [8.522, 4.3, 20.853], [4.514, 0.7, 19.053], [9.924, 9.558, 22.703], [6.778, 2.843, 13.889], [3.29, 0.887, 20.83], [4.672, 9.559, 22.707], [6.148, 6.058, 24.088], [2.189, 0.812, 24.471], [5.001, 7.808, 24.52], [4.528, 7.77, 19.178], [8.811, 0.809, 22.987], [0.723, 0.972, 20.409], [2.146, 2.563, 22.511], [7.399, 6.062, 22.502], [7.166, 6.114, 20.414], [3.252, 6.077, 18.915], [2.189, 7.811, 24.468], [3.56, 7.808, 22.997], [8.549, 7.861, 20.815], [9.83, 7.79, 19.076], [5.001, 4.308, 24.52], [7.44, 7.81, 24.456], [8.732, 2.522, 18.983], [1.894, 9.556, 20.392], [9.812, 0.641, 18.98], [-0.253, 7.807, 24.516], [4.672, 2.558, 22.707], [5.798, 6.133, 18.876], [6.148, 9.557, 24.089], [8.812, 7.808, 22.986], [3.476, 7.953, 14.015], [6.004, 0.783, 20.493], [6.0, 7.92, 20.589], [4.673, 6.058, 22.705], [3.559, 4.308, 22.998], [2.146, 9.565, 22.512], [3.306, 4.184, 20.713], [9.386, 2.533, 14.785], [0.531, 9.463, 18.928], [8.599, 7.717, 14.183], [9.501, 4.351, 16.875], [0.445, 1.186, 17.419], [2.313, 9.864, 13.456], [3.349, 9.528, 18.979], [10.045, 7.672, 15.202], [2.367, 7.099, 16.408], [6.45, 9.295, 16.701], [7.465, 10.408, 12.556], [0.591, 8.91, 14.585], [8.434, 6.288, 12.443], [1.32, 5.158, 16.701], [2.761, 9.852, 15.762], [8.426, 3.705, 15.497], [4.745, 7.971, 17.12], [5.389, 9.332, 15.182], [8.211, 5.04, 14.382], [4.156, 0.557, 12.992], [3.114, 2.836, 12.154], [6.269, 0.656, 14.045], [5.014, 1.18, 16.973], [3.5, 8.278, 15.742], [6.996, 2.998, 16.524], [0.313, 6.097, 14.992]]}, "run_times": ["melt and quench of 2 cells with the learned potential PET-MAD, 64 runs (170 atoms): 2,051 to 5,493 s each on 4 vCPUs (AMD EPYC, Intel Xeon).", "r²SCAN relaxation, 128 runs (170 atoms): 131 to 1,350 s each on 16 vCPUs (AMD EPYC, Intel Xeon).", "HSE06 single point, 4 runs (170 atoms): 487 to 845 s each on 16 vCPUs (AMD EPYC, Intel Xeon)."]}